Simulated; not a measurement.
{"series": "on hydroxylated α-Al₂O₃(0001), with 15.3 bridging OH per nm²: FeL₂ binds at O–H and loses L as HL", "what_changes": "the ligand L", "about": "These values are gathered from the members' own records, and the series may have further members that aren't given here. A pair of members is compared in the methods that have both. The methods disagree on it if two put it in opposite orders, each by more than any stated margin, and it's otherwise too close to tell if one is within that margin. Signs are counted likewise. A percentage is null where the mean size is within the margin. Agreement between methods doesn't show that they're right.", "quantities": [{"quantity": "the barrier from the lowest earlier minimum on the surface to the saddle, in eV"}, {"quantity": "the largest rise on the whole way from the reactants to the products, any desorption included, in eV"}, {"quantity": "the saddle's energy from the gas, in eV"}, {"quantity": "the adsorption energy, in eV", "methods_and_checks": ["Plane-wave PAW DFT on slabs in the DFT code, with no zero-point terms. A learned potential proposed the structures, r²SCAN+rVV10 converged them, and any other method is a single point on those. This sort of step missed our check against measurements. Against 4 measured apparent activation energies, of silanes with silica's OH and of water with Al–CH₃, with zero-point terms added, r²SCAN+rVV10 was off by 0.27 eV on average (31% of their mean size), and too low in 2. On the same structures the error was 0.26 eV (30%) in HSE06-D3(BJ), 0.28 eV (33%) in rev-vdW-DF2, 0.48 eV (56%) in RPBE. Of 5 differences over 0.3 eV between those cases, r²SCAN+rVV10 had the right sign in 3, and was off by 0.45 eV (55%) on average. One reference was measured in supercritical CO₂, and one is our slope through two measured rates. No barrier of a metal precursor, or on a nitride, was checked. As a rough test of energies, one molecule's ligand exchanges in r²SCAN+rVV10 released this share of a whole cycle's measured heat, which includes the film's condensation: 72% for Al₂O₃. RPBE has no dispersion term, so can put a state that dispersion binds, as it does a large adsorbed molecule, far too high. The methods' agreement is therefore also counted without it."], "members": [{"member": "Cp", "note": "Its own record lists a doubt.", "r²SCAN+rVV10": -0.77, "HSE06-D3(BJ)": -0.84, "rev-vdW-DF2": -0.65, "RPBE": 0.21, "ωB97M-V": -0.82}, {"member": "iPr-amd", "note": "Its own record lists a doubt.", "r²SCAN+rVV10": -1.29, "HSE06-D3(BJ)": -1.52, "rev-vdW-DF2": -0.86, "RPBE": 2.11, "ωB97M-V": -1.61}], "agreement": {"margin": 0.03, "all methods but RPBE": {"on_each_member's_sign": {"agree": 2, "disagree": 0}, "on_each_pair's_order": {"agree": 1, "disagree": 0}}, "all methods": {"on_each_member's_sign": {"agree": 0, "disagree": 2}, "on_each_pair's_order": {"agree": 0, "disagree": 1}}, "HSE06-D3(BJ) against r²SCAN+rVV10": {"on_each_member's_sign": {"agree": 2, "disagree": 0}, "on_each_pair's_order": {"agree": 1, "disagree": 0}, "mean_difference": -0.15, "mean_absolute_difference_as_percent_of_the_mean_size": 14.6, "mean_absolute_difference_in_changes_between_members_as_percent_of_their_mean_size": 30.8}, "rev-vdW-DF2 against r²SCAN+rVV10": {"on_each_member's_sign": {"agree": 2, "disagree": 0}, "on_each_pair's_order": {"agree": 1, "disagree": 0}, "mean_difference": 0.275, "mean_absolute_difference_as_percent_of_the_mean_size": 26.7, "mean_absolute_difference_in_changes_between_members_as_percent_of_their_mean_size": 59.6}, "ωB97M-V against r²SCAN+rVV10": {"on_each_member's_sign": {"agree": 2, "disagree": 0}, "on_each_pair's_order": {"agree": 1, "disagree": 0}, "mean_difference": -0.185, "mean_absolute_difference_as_percent_of_the_mean_size": 18.0, "mean_absolute_difference_in_changes_between_members_as_percent_of_their_mean_size": 51.9}, "RPBE against r²SCAN+rVV10": {"on_each_member's_sign": {"agree": 0, "disagree": 2}, "on_each_pair's_order": {"agree": 0, "disagree": 1}, "mean_difference": 2.19, "mean_absolute_difference_as_percent_of_the_mean_size": 212.6, "mean_absolute_difference_in_changes_between_members_as_percent_of_their_mean_size": 465.4}}}, {"quantity": "the reaction energy, in eV", "methods_and_checks": ["Plane-wave PAW DFT on slabs in the DFT code, with no zero-point terms. A learned potential proposed the structures, r²SCAN+rVV10 converged them, and any other method is a single point on those. This sort of step missed our check against measurements. Against 4 measured apparent activation energies, of silanes with silica's OH and of water with Al–CH₃, with zero-point terms added, r²SCAN+rVV10 was off by 0.27 eV on average (31% of their mean size), and too low in 2. On the same structures the error was 0.26 eV (30%) in HSE06-D3(BJ), 0.28 eV (33%) in rev-vdW-DF2, 0.48 eV (56%) in RPBE. Of 5 differences over 0.3 eV between those cases, r²SCAN+rVV10 had the right sign in 3, and was off by 0.45 eV (55%) on average. One reference was measured in supercritical CO₂, and one is our slope through two measured rates. No barrier of a metal precursor, or on a nitride, was checked. As a rough test of energies, one molecule's ligand exchanges in r²SCAN+rVV10 released this share of a whole cycle's measured heat, which includes the film's condensation: 72% for Al₂O₃. RPBE has no dispersion term, so can put a state that dispersion binds, as it does a large adsorbed molecule, far too high. The methods' agreement is therefore also counted without it."], "members": [{"member": "Cp", "note": "Its own record lists a doubt. The program warned of one of its states in HSE06-D3(BJ) and ωB97M-V.", "r²SCAN+rVV10": 1.32, "HSE06-D3(BJ)": 0.84, "rev-vdW-DF2": 1.65, "RPBE": 1.97, "ωB97M-V": 0.98}, {"member": "iPr-amd", "note": "Its own record lists a doubt.", "r²SCAN+rVV10": -0.7, "HSE06-D3(BJ)": -0.97, "rev-vdW-DF2": -0.38, "RPBE": 0.59, "ωB97M-V": -0.89}], "agreement": {"margin": 0.03, "all methods but RPBE": {"on_each_member's_sign": {"agree": 2, "disagree": 0}, "on_each_pair's_order": {"agree": 1, "disagree": 0}}, "all methods": {"on_each_member's_sign": {"agree": 1, "disagree": 1}, "on_each_pair's_order": {"agree": 1, "disagree": 0}}, "HSE06-D3(BJ) against r²SCAN+rVV10": {"on_each_member's_sign": {"agree": 2, "disagree": 0}, "on_each_pair's_order": {"agree": 1, "disagree": 0}, "mean_difference": -0.375, "mean_absolute_difference_as_percent_of_the_mean_size": 37.1, "mean_absolute_difference_in_changes_between_members_as_percent_of_their_mean_size": 10.4}, "rev-vdW-DF2 against r²SCAN+rVV10": {"on_each_member's_sign": {"agree": 2, "disagree": 0}, "on_each_pair's_order": {"agree": 1, "disagree": 0}, "mean_difference": 0.325, "mean_absolute_difference_as_percent_of_the_mean_size": 32.2, "mean_absolute_difference_in_changes_between_members_as_percent_of_their_mean_size": 0.5}, "ωB97M-V against r²SCAN+rVV10": {"on_each_member's_sign": {"agree": 2, "disagree": 0}, "on_each_pair's_order": {"agree": 1, "disagree": 0}, "mean_difference": -0.265, "mean_absolute_difference_as_percent_of_the_mean_size": 26.2, "mean_absolute_difference_in_changes_between_members_as_percent_of_their_mean_size": 7.4}, "RPBE against r²SCAN+rVV10": {"on_each_member's_sign": {"agree": 1, "disagree": 1}, "on_each_pair's_order": {"agree": 1, "disagree": 0}, "mean_difference": 0.97, "mean_absolute_difference_as_percent_of_the_mean_size": 96.0, "mean_absolute_difference_in_changes_between_members_as_percent_of_their_mean_size": 31.7}}}]}